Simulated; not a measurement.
{"formula": "SrYAu", "space_group": "P4/nmm", "property": "relaxed structure and formation energy", "method": {"name": "r²SCAN", "program": "our DFT code", "known_error": "On alloys and other crystals with few anions or none in our tests, it missed measured formation enthalpies by 0.05 eV per atom and volumes by 1.5% on average. Its competing phases and elements may have used any of our builds. Put on one zero, their energies agreed within 0.13 meV per atom in nine of ten, but about one magnetic run in fifty ended in another state."}, "notes": ["A learned potential took the relaxation's first steps, and DFT finished it. No distortion of lower symmetry was looked for, except any that an order of spins or orbitals brings, so the crystal may be unstable against one.", "The values with spin–orbit coupling rest on a further run, with no atom moved and the spins started along c. All the others leave it out. In our tests on six compounds, our DFT code and VASP differed by 0.01 eV per atom on average in the coupling's effect on the formation energy.", "The hull is built from a list of measured and predicted phases of these elements, in the same method. Most of those were relaxed by a learned potential and then loosely by DFT, which in a few left the potential's cell as it was.", "In our tests the cohesive energies of 22 transition metals missed by 0.4 eV per atom on average, and a compound carries its elements' errors in proportion.", "The states at the Fermi level are averaged over about 0.1 eV.", "The formation energy is relative to fcc Sr (ferromagnetic in r²SCAN, unlike the real metal; the moments lower that metal by about 8 meV per Sr atom), hcp Y (ferromagnetic in r²SCAN, unlike the real metal; the moments lower that metal by about 40 meV per Y atom) and fcc Au.", "Our list of phases has no other structure of this formula, so none was compared."], "caution": "Some of these results are doubtful; see the notes after them.", "values": {"formation_energy_eV_per_atom": -0.582, "energy_above_hull_meV_per_atom": 69, "cohesive_energy_eV_per_atom": 3.69, "band_gap_eV": 0.0, "states_at_fermi_level_per_eV_per_atom": 1.27, "unenhanced_sommerfeld_coefficient_mJ_per_K2_per_mol_of_atoms": 2.99, "density_g_per_cm3": 6.41, "volume_Å3_per_atom": 32.23, "magnetic_order": "ferromagnetic", "kind_of_order_is_decided_in_this_method": false, "net_moment_μB_per_formula_unit": 0.42, "formation_energy_with_spin_orbit_eV_per_atom": -0.615, "band_gap_with_spin_orbit_eV": 0.0, "dimensions_of_bonding": 3, "is_polar": false, "nearest_neighbours_Å": {"Y–Au": 2.94, "Sr–Au": 3.23}, "neighbours": {"Sr": "5 Au (1 at 3.23 and 4 at 3.82 Å), 4 Y at 3.84 Å and 4 Sr at 4.01 Å", "Y": "4 Au at 2.94 Å, 4 Y at 3.56 Å and 4 Sr at 3.84 Å [distorted cuboctahedron]", "Au": "4 Y at 2.94 Å and 5 Sr (1 at 3.23 and 4 at 3.82 Å)"}, "lowest_mixture_of_other_formulas": [{"formula": "Sr7Au3", "space_group": "P6_3mc", "share_of_atoms": 0.476, "formation_energy_eV_per_atom": -0.537, "structure_is_from": "the Materials Project"}, {"formula": "Y2Au", "space_group": "Pnma", "share_of_atoms": 0.429, "formation_energy_eV_per_atom": -0.709, "structure_is_from": "the Materials Project"}, {"formula": "YAu", "space_group": "Cmcm", "share_of_atoms": 0.095, "formation_energy_eV_per_atom": -0.957, "structure_is_from": "the Materials Project"}], "energy_above_that_mixture_meV_per_atom": 69}, "structure": {"origin_choice": 2, "cell": {"a": 5.031, "c": 7.641}, "sites": [["Sr", "2c", 0.25, 0.25, 0.3789], ["Y", "2a", 0.75, 0.25, 0], ["Au", "2c", 0.25, 0.25, 0.8019]], "relaxed_in": "r²SCAN", "before_relaxation": {"source": "a calculated one from the Alexandria database", "space_group": "P4/nmm", "origin_choice": 2, "cell": {"a": 5.015, "c": 7.772}, "sites": [["Sr", "2c", 0.25, 0.25, 0.3734], ["Y", "2a", 0.75, 0.25, 0], ["Au", "2c", 0.25, 0.25, 0.7963]]}}, "notes_on_the_results": {"notes": ["The magnetic order is undecided, since the lowest states are too close to rank with confidence. DFT often gives a metal weak moments that the real one lacks, so this one's may not be real.", "Its states at the Fermi level have no value with spin–orbit coupling, since the ground state and the further runs with it and without it don't all have the same net moment, which may or may not be the coupling's doing."]}, "run_times": {"relaxation_and_ground_state": ["The learned potential PET-MAD, first guess at the structure, which DFT may not use (6 atoms): 13 s on 4 vCPUs (AMD EPYC).", "Our DFT code, r²SCAN single point, 12 runs: from 7 s (6 atoms, 150 k-points, light settings) to 1.7 min (12 atoms, 75 k-points, spin-polarised, light settings) on 4 vCPUs (AMD EPYC), summing to 7.6 min.", "Our DFT code, r²SCAN relaxation (6 atoms, 192 k-points, spin-polarised, 5 steps): 11 s on 16 vCPUs (AMD EPYC).", "Our DFT code, r²SCAN single point with band energies (6 atoms, 490 k-points, bands at 123 k-points, spin-polarised): 11 s on 16 vCPUs (AMD EPYC).", "Our DFT code, r²SCAN single point with density of states (6 atoms, 108 k-points, 864-point k-mesh for the density of states, spin-polarised): 29 s on 4 vCPUs (AMD EPYC).", "Our DFT code, r²SCAN+SOC single point with density of states (6 atoms, 108 k-points, 864-point k-mesh for the density of states): 26 s on 16 vCPUs (AMD EPYC).", "Together these used 46 vCPU-minutes."]}}